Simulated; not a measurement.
{"formula": "KBaEuWO6", "space_group": "F-43m", "property": "refractive index and optical absorption", "method": {"name": "r²SCAN by independent particles, moved to HSE06's gap, without excitons, local fields, phonons or spin–orbit coupling", "program": "dft", "known_error": "We have no test on magnets, and in our tests on 54 other crystals with direct gaps over 1.2 eV, it missed the refractive index measured below the gap by 3% on average."}, "notes": ["Spin–orbit coupling, which is left out, splits a partly filled f shell, and may change the gap and this spectrum markedly.", "The onsets share the error of HSE06's gap. We have no test on trivalent europium, whose empty 4f level may set the gap, and in our tests on three chalcogenides of divalent europium, whose gaps start from 4f levels, HSE06 was 1 to 1.5 eV narrower than the measured gap.", "The remaining notes are on the crystal's structure and ground state.", "r²SCAN puts Eu's filled 4f levels too high, which narrows the gap of a compound of divalent Eu or closes it, and its volume can be 5% too small. It also binds trivalent Eu too weakly, by about 0.6 eV for each Eu atom beyond its usual error, in our test against measurement.", "Beside the open 4f shell of trivalent Ce, Eu or Yb, the gap in r²SCAN usually opens at the 4f levels, and was 4 to 8 times too narrow in our tests on five oxides.", "r²SCAN can choose the wrong magnetic order, or give one to a crystal that really has none."], "caution": "Some of these results are doubtful; see the notes after them.", "values": {"refractive_index_at_long_wavelengths": 1.98, "electronic_permittivity": 3.91, "refractive_index_at_589_nm": 2.03, "abbe_number": 26, "onset_of_direct_absorption_at_1_per_μm_eV": 3.55, "onset_above_band_gap_eV": 0.2, "onset_of_direct_absorption_at_10_per_μm_eV": 3.65, "direct_absorption_at_589_nm_per_μm": 0, "efficiency_of_an_ideal_solar_cell_0.5_μm_thick_by_direct_absorption_percent": 1.0}, "structure": {"cell": {"a": 8.423}, "sites": [["K", "4a", 0, 0, 0], ["Ba", "4b", 0.5, 0.5, 0.5], ["Eu", "4c", 0.25, 0.25, 0.25], ["W", "4d", 0.75, 0.75, 0.75], ["O", "24g", 0.5215, 0.25, 0.25]], "relaxed_in": "r²SCAN", "starting_structure": "a calculated one from the Materials Project"}, "ground_state": {"method": "r²SCAN", "program": "dft", "energy_above_hull_meV_per_atom": 10, "magnetic_order": "ferromagnetic", "kind_of_order_is_decided_in_this_method": false}, "notes_on_the_results": {"notes": ["Every transition is moved up by 2.83 eV, which makes the least direct gap 3.53 eV, as in HSE06. The band gap in HSE06 is 3.35 eV, and without phonons nothing is absorbed between the two.", "The transition across r²SCAN's least direct gap, at L, is forbidden or nearly so: its Kane energy 2|p|²/m is under 0.01 eV. No transition at that point up to 3.0 eV higher has a mean Kane energy of 1 eV.", "The polarisations' onsets lie close together: their spread, from where one reaches 1 per μm to where all do, is 0.03 eV.", "Up to 11 eV, the mean ε₂, smoothed by 0.1 eV, has peaks of 1.7 at 3.7 eV, 0.95 at 5.5 eV and 7.8 at 7.7 eV.", "The shift exceeds the gap that it corrects, so the strength of the absorption near the edge is uncertain. Where that absorption is strong, the index is uncertain too, even at long wavelengths. In a magnet one shift for all transitions is crude, and those within an ion's own shell, which colour many such crystals, are missing. Its magnetic order, with its orbitals, has less symmetry than the given structure, and so adds to any difference between polarisations. Domains, or warmth, would average that part out. If p, d or f levels of W form a band edge, spin–orbit coupling mixes them, which can brighten a weak or forbidden transition, though not one that parity forbids. r²SCAN misplaces the f levels of Eu, so the transitions from or to them are unreliable.", "The order of its spins splits polarisations that the given structure makes alike, so the spread of the onsets is unsure, and the birefringence may owe something to that order.", "The remaining notes are on the crystal's structure and ground state.", "Its Eu has a moment of about 6 μB, which marks it as trivalent, or nearly so. The real trivalent ion has no moment in its ground state, since its orbital moment, which is left out here, cancels its spin. r²SCAN also puts its one empty majority-spin 4f level at or just above the Fermi level, which closes any real gap or makes it far too narrow.", "The magnetic order is undecided, since the lowest states are too close to rank with confidence.", "A distortion to a lower symmetry strains the crystal by up to 0.5% and shifts atoms by up to 0.01 Å, which is averaged out in the structure that is given."]}, "run_times": {"this_property": ["HSE06 single point (10 atoms, 4×4×4 k-mesh, spin-polarised): 21 s on 16 vCPUs (Intel Xeon).", "r²SCAN single point with independent-particle optics (10 atoms, 7×7×7 k-mesh, 100 bands, k·p interpolation between the k-points, spin-polarised): 2.9 min on 4 vCPUs (Intel Xeon).", "r²SCAN single point with independent-particle optics (10 atoms, 7×7×7 k-mesh, 1 k-point for the optics, 36 empty bands, spin-polarised): 2.0 min on 4 vCPUs (Intel Xeon).", "Together these used 25 vCPU-minutes."]}}